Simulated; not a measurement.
{"formula": "Sr2CuP2", "space_group": "C2/m", "property": "band gap", "method": {"name": "HSE06, without phonons or spin–orbit coupling, but for the values that name the coupling", "program": "dft", "known_error": "In our tests on 80 compounds of Cu or Ag, HSE06 missed the measured gap by 0.35 eV on average, and was usually too narrow."}, "notes": ["The change that spin–orbit coupling makes to the gap is from HSE06 made self-consistent with it.", "Coordinates of k are in the reciprocal axes of the conventional cell."], "caution": "The crystal's structure or ground state is in some doubt; see the notes after the results.", "values": {"band_gap_eV": 0.38, "gap_type": "indirect", "valence_top_at": "zone-boundary point k = (1, 0, 0)", "conduction_bottom_at": "Γ", "least_direct_gap_eV": 0.53, "least_direct_gap_at": "zone-boundary point k = (1, 0, 0)", "band_gap_with_spin_orbit_eV": 0.38, "least_direct_gap_with_spin_orbit_eV": 0.53}, "structure": {"cell": {"a": 11.129, "b": 4.132, "c": 10.567, "beta": 109.03}, "sites": [["Sr", "4i", 0.089, 0, 0.4072], ["Sr", "4i", 0.3005, 0, 0.855], ["Cu", "4i", 0.4273, 0, 0.1739], ["P", "4i", 0.0403, 0, 0.913], ["P", "4i", 0.3478, 0, 0.351]], "relaxed_in": "r²SCAN", "starting_structure": "a calculated one from the Alexandria database"}, "ground_state": {"method": "r²SCAN", "program": "dft", "energy_above_hull_meV_per_atom": 59, "band_gap_eV": 0.0, "magnetic_order": "none"}, "notes_on_the_results": {"notes": ["The remaining notes are on the crystal's structure and ground state.", "The ground state's bands, in r²SCAN, touch or overlap only slightly, and that functional can close a real gap."]}, "run_times": {"this_property": ["HSE06 single point with band energies, 6 runs (10 atoms): from 14 s (36 k-points, bands at 4 k-points) to 33 s (100 k-points, bands at 4 k-points) on 16 vCPUs (AMD EPYC), summing to 1.9 min.", "r²SCAN+SOC single point with band energies (10 atoms, 120 k-points, with a search for the band edges over many further k-points): 19 s on 16 vCPUs (AMD EPYC).", "HSE06+SOC single point with band energies, 2 runs (10 atoms, 48 k-points): 1.8 min (bands at 1 k-point) and 2.4 min (bands at 5 k-points) on 16 vCPUs (AMD EPYC).", "Together these used 1.7 vCPU-hours."]}}